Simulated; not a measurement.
{"formula": "C12H11AgF3N3O3S2", "space_group": "P-1", "property": "orbital make-up of the electronic states", "method": {"name": "r²SCAN+rVV10, with Löwdin's projections of the states", "program": "our DFT code", "known_error": "In our tests on 61 crystals, our DFT code and VASP agreed within 0.05 eV on a centre and 1 point on a share nine times in ten, but another choice of orbitals often changes a share by 10 to 60% of itself, and typically moves a centre by 0.1 eV, or by 0.3 for an early metal's d and 0.7 for a metal's p."}, "notes": ["Our DFT code projects the states on free atoms' orbitals, made orthogonal by Löwdin's method, and our own script averages over energy, so counts and shares are approximate.", "A shell's centre is the mean energy of the middle 80% of its filled states, over all its element's atoms, and its marks are the means around their 10% and 90% points. Its count includes its share of the bonds, so a formally empty shell has one too.", "Energies are from the valence-band top, and states are counted down to −12 eV. A shell may have gaps between its marks, so its centre is a mean and needn't be a level. Weight in a distant band can pull a mark far out, and the centre too.", "The shares of the highest filled and the lowest empty state are means over any states that are degenerate with them. Those within 0.3 eV can differ, since a flatter band nearby can outweigh that state.", "The rest of the states lies in shells that aren't named, such as most elements' outer s, or in no orbital, as between the atoms. Most metals' empty p shells aren't projected on, so their neighbours' counts and shares take in part of that weight.", "The remaining notes are on the crystal's structure and ground state.", "r²SCAN+rVV10 puts Cu's and Ag's filled d levels too high, so such a compound's gap is typically 0.6 to 1.1 eV too narrow, and can close."], "caution": "Some of these results are doubtful; see the notes after them.", "values": {"filled_shells": {"Ag 4d": {"electrons_per_atom": 9.8, "centre_eV": -2.05, "lower_mark_eV": -3.7, "upper_mark_eV": -0.8}, "C 2p": {"electrons_per_atom": 2.6, "centre_eV": -5.47, "lower_mark_eV": -9.9, "upper_mark_eV": -1.9}, "O 2p": {"electrons_per_atom": 4.8, "centre_eV": -3.57, "lower_mark_eV": -7.1, "upper_mark_eV": -1.5}, "N 2p": {"electrons_per_atom": 3.6, "centre_eV": -4.69, "lower_mark_eV": -10.0, "upper_mark_eV": -1.2}, "H 1s": {"electrons_per_atom": 0.7, "centre_eV": -5.87, "lower_mark_eV": -10.0, "upper_mark_eV": -3.4}, "S 3p": {"electrons_per_atom": 2.6, "centre_eV": -3.98, "lower_mark_eV": -8.1, "upper_mark_eV": -0.5}, "F 2p": {"electrons_per_atom": 5.1, "centre_eV": -6.59, "lower_mark_eV": -10.0, "upper_mark_eV": -4.7}}, "shares_within_0.3_eV_of_the_valence_band_top_percent": {"Ag 4d": 37, "N 2p": 19, "S 3p": 14, "C 2p": 8, "O 2p": 7, "H 1s": 1, "the rest": 14}, "shares_within_0.3_eV_of_the_conduction_band_bottom_percent": {"C 2p": 61, "N 2p": 26, "H 1s": 3, "S 3p": 3, "Ag 4d": 1, "the rest": 6}, "shares_of_the_highest_filled_state_percent": {"Ag 4d": 40, "N 2p": 18, "S 3p": 11, "O 2p": 10, "C 2p": 5, "H 1s": 1, "the rest": 13}, "shares_of_the_lowest_empty_state_percent": {"C 2p": 61, "N 2p": 22, "S 3p": 5, "H 1s": 2, "Ag 4d": 1, "the rest": 8}}, "structure": {"cell": {"a": 8.763, "b": 9.113, "c": 10.495, "alpha": 75.87, "beta": 86.48, "gamma": 67.39}, "sites": [["Ag", "2i", 0.2312, 0.4979, 0.4167], ["C", "2i", 0.1882, 0.8038, 0.0243], ["C", "2i", 0.1954, 0.9484, 0.0385], ["C", "2i", 0.1843, 0.6879, 0.1363], ["C", "2i", 0.1959, 0.9737, 0.1635], ["C", "2i", 0.194, 0.851, 0.2719], ["C", "2i", 0.1989, 0.8699, 0.4091], ["C", "2i", 0.21, 0.1854, 0.5978], ["C", "2i", 0.251, 0.4432, 0.8268], ["C", "2i", 0.2638, 0.0307, 0.6801], ["C", "2i", 0.4337, 0.9495, 0.708], ["C", "2i", 0.4761, 0.1701, 0.5786], ["C", "2i", 0.493, 0.2168, 0.2031], ["O", "2i", 0.0441, 0.5557, 0.6262], ["O", "2i", 0.065, 0.3831, 0.1642], ["O", "2i", 0.1106, 0.752, 0.7113], ["N", "2i", 0.1898, 0.7097, 0.2577], ["N", "2i", 0.315, 0.2569, 0.5458], ["N", "2i", 0.4612, 0.979, 0.3437], ["H", "2i", 0.0807, 0.2575, 0.5707], ["H", "2i", 0.1075, 0.8343, 0.4702], ["H", "2i", 0.1819, 0.7809, 0.9287], ["H", "2i", 0.197, 0.0427, 0.953], ["H", "2i", 0.1743, 0.5749, 0.1304], ["H", "2i", 0.1808, 0.9947, 0.4097], ["H", "2i", 0.1962, 0.0871, 0.178], ["H", "2i", 0.178, 0.9725, 0.7183], ["H", "2i", 0.3681, 0.282, 0.2321], ["H", "2i", 0.5185, 0.7943, 0.8971], ["H", "2i", 0.4297, 0.7135, 0.7985], ["S", "2i", 0.0633, 0.6114, 0.7415], ["S", "2i", 0.394, 0.7303, 0.4949], ["F", "2i", 0.2286, 0.3015, 0.8621], ["F", "2i", 0.2901, 0.4759, 0.9351], ["F", "2i", 0.3809, 0.4222, 0.7487]], "relaxed_in": "r²SCAN+rVV10", "starting_structure": "a measured one from the Crystallography Open Database"}, "ground_state": {"method": "r²SCAN+rVV10", "program": "our DFT code", "energy_above_hull_meV_per_atom": 291, "magnetic_order": "none"}, "notes_on_the_results": {"notes": ["What a shell has below the lowest energy that is counted, as in the 2s bands of N, O and F, is left out, so its count can be short. That limit may run through a band here, so the marks and centres of N 2p and F 2p may depend on it.", "The remaining notes are on the crystal's structure and ground state.", "The crystal's relaxation moved far from the starting structure.", "Its volume ends 7% smaller than in the measured structure from which it began. The calculation leaves out thermal and zero-point expansion."]}, "run_times": {"this_property": ["Our DFT code, r²SCAN+rVV10 single point with density of states (70 atoms, 3×3×3 k-mesh, 294-point k-mesh for the density of states): 2.2 min on 16 vCPUs (AMD EPYC)."]}}